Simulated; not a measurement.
{"title": "A matched pair for the selective deposition of Ru: Ru(tmm)(CO)₃, with no inhibitor, on oxidised TiN and on SiO₂", "precursor": "Ru(tmm)(CO)₃ [tricarbonyl(trimethylenemethane)ruthenium]", "co-reactant": "H₂ [hydrogen]", "series": ["Selective deposition: Ru(tmm)(CO)₃ [tricarbonyl(trimethylenemethane)ruthenium], with no inhibitor, on two surfaces. The first is each member in turn, and the second is amorphous SiO₂ with 4.1 OH per nm²", "Selective deposition: each precursor, with no inhibitor, on two surfaces. The first is TiN(111), with a full layer of O in the places of the next N, and H on one O in three, and the second is amorphous SiO₂ with 4.1 OH per nm²"], "method": "Plane-wave PAW DFT, on periodic slabs. Learned potentials quenched any glass and proposed the poses and paths, and r²SCAN+rVV10 refined the lowest, so it gives the structures, bond lengths and charges. The other functionals' energies are single points on those structures, with hybrids only where the slab has a gap. A lower pose or path may exist, and only a few sorts of first reaction were searched.", "known_errors": "Such calculations failed our test of whether they predict a measured selectivity. A kinetic rule, which we fixed beforehand, turned their energies into a call of growth on one surface, on the other, or with no selectivity. It was right for 22 of 50 published cases (44%), where always saying “no selectivity” is right for 25. Of the 25 selective cases it got 6 and had 3 backwards, and it called 9 of the other 25 selective. Where all the functionals agreed it was right for 19 of 38. On 24 further cases it got 11, as does that same guess. This tests the slabs, the energies and that rule together, and says nothing of any one energy's accuracy. The simpler comparisons of rates that are given here weren't tested themselves, and neither they nor the methods' agreement should be read as a forecast of whether or where a film grows. Each surface is one small, ideal patch, which is taken to stay as it is. A rate is that of the most reactive site that was found, however scarce, so a face with few such sites can seem as reactive as one with many. Steps, grain boundaries, dirt, later reactions, the precursor's decomposition in the gas and the growth of nuclei are left out, so a ratio of first steps' rates isn't a film's selectivity. This method's transition states missed our check against measurements: r²SCAN+rVV10 put 18 of 19, mostly of small molecules on silicon and metals, lower against the gas than experiments do, and was off by 0.38 eV on average (76% of their mean size, or 3.7 decades in a rate at 250 °C), and rev-vdW-DF2 by 0.30 eV (59%). A second check judged r²SCAN+rVV10's mean errors by pass marks that we fixed beforehand. Its measurements are mostly of small molecules, and its desorptions mostly of weakly bound ones, near 200 K. The 55 free-energy barriers to desorption from metals were 22% off, mostly too high, which passes, but is no better than guessing one value for all (rev-vdW-DF2 was 30% off, mostly too low, and misses). Without Au and Ag r²SCAN+rVV10's error is 32%, which would miss. The 31 on bare oxides and graphite were 18% off, which passes (rev-vdW-DF2 was 29% off, and misses). The 20 prefactors of desorption were 1.5 decades off, mostly too high, which only just passes, but is no better than guessing one value for all. The 16 free-energy barriers to a first reaction on metals were 26% off, mostly too low, which misses (rev-vdW-DF2 was 26% off, mostly too low, and misses). The 14 free-energy barriers to a layer's decomposition on metals were 51% off, mostly too high, which misses, and is no better than guessing one value for all (rev-vdW-DF2 was 50% off, and misses). The worst was four times too high, in a perfect layer that left its fragments no free site, and 3 more layers gave no value. The 10 chances that a precursor reacts at a collision were 4.2 decades off, too high in 8, which misses, and is no better than guessing one value for all (rev-vdW-DF2 was 4.0 decades off, too high in 8, and misses). About half of those references are our estimates from the dose that saturates a face, whereas the calculation is for its best site. The 12 chances that H₂ or CH₄ reacts at a collision with a metal were 1.6 decades off, too high in 12, which passes (rev-vdW-DF2 was 1.0 decades off, too high in 10, and passes). The 43 full layers' densities were 27% off, which misses. On metals the outcome was right for 42 of 43 molecules that react on heating, and 18 of 27 that leave whole, which misses. Another 5 of its slowest cases hadn't ended. No rate was checked for a precursor of Mo, Ru or Hf, on a native oxide, or for any precursor on a layer. Our oxidised TiN ends in a closed, ordered layer, in which each O is bonded to three Ti, with no terminal OH or open Ti. In r²SCAN+rVV10 at 250 °C, eight inhibitors reacted 3 to 26 decades more slowly on it than on our amorphous TiO₂, so a real, disordered oxide on TiN may be far more reactive. The SiO₂ slab isn't in its lowest form. The values here count from the slab as it was prepared, unless they say otherwise.", "definitions": "Energies are electronic ones, in eV, with no zero-point term. A binding energy, a top and a reaction energy count from the surface and the molecule apart, and are negative where they lie lower. A reaction's top is its highest saddle, or what stands in for one, and its products may lie higher still. Its barrier is that top above the whole molecule's bound state, as it's given. No barrier was searched between that state and the gas or a path's start, so the desorption barrier is taken as the binding's size. A reaction's values are those of the site where its path was followed, and its product may lie lower at another. A table of the fastest reaction's rates takes each method's own fastest at each temperature. A star marks what is bound to the surface, and ·H a molecule or ligand that has taken up a hydrogen.", "rates": {"about": "Rates are by transition-state theory, from each named method's energies on r²SCAN+rVV10's structures, with a value for each temperature. The spread is the range of the methods' logarithms. rev-vdW-DF2 and optB88-vdW are close kin, so their agreement shows little. Gases are ideal, with their translation, rigid rotation, symmetry number and spin. Calculated vibrations are r²SCAN+rVV10's harmonic ones, of the whole molecule and of the surface's light atoms that it engages. A small imaginary one counts as real, and any under 50 cm⁻¹ is raised to that. Estimated vibrations come from a rule of ours, which turns a gas's rigid motions into soft vibrations and is fitted to calculated ones, so their prefactors are only typical ones. On 919 calculated states, most of them outside that fit, it misses the free energy's thermal part by 12% on average (about 13-fold in a rate at 280 °C), and by far more with bulky ligands, so it's shifted to match a like calculated state where there is one. Where H₂ meets a precursor's fragment, the estimate for a top or an added product is instead the median of the like calculated ones, which misses those by 7% on average. Every site is taken to cover 0.2 nm², to match the calculated one, to ignore its neighbours and to trap each molecule that strikes it while it's empty. Desorption follows from that by detailed balance. “At once” marks a constant over kT/h, about 10¹³ s⁻¹, where this theory fails and no spread is given. A reaction's rate is how fast an unreacted site is converted for good, if that were its only reaction. A product can fall back until its by-product leaves, or until a further step uses it up, which is assumed to take a second. Only the time that a site spends unreacted is counted, so a rate can exceed that step's. The rate includes the wait for a molecule, so it can't exceed the collisions, and methods that all reach that limit may still differ on the barrier. Tunnelling, other conformers and a weakly bound molecule's free gliding are left out, so the spread isn't the whole error. These are single steps on an ideal face, and not rates of growth.", "celsius": [150, 250, 350], "pressures_Pa": {"precursor": 10, "co-reactant": 100}}, "surfaces": {"oxidised TiN": {"is": "TiN(111), with a full layer of O in the places of the next N, and H on one O in three", "note": "The full, ordered layer is an idealised ending.", "work_function_eV": {"r²SCAN+rVV10": 3.53}}, "SiO₂": {"is": "amorphous SiO₂ with 4.1 OH per nm²", "note": "This is one patch of 1.5 nm² of one glass, whose sites differ from each other and from other patches'. It has strained small rings, and hollows about 5 Å deep.", "its_form_here": "These are the values of another form of the surface, 0.02 eV below the prepared one in r²SCAN+rVV10, to which it relaxed once a molecule was taken off.", "slab's_band_edges_from_the_vacuum_eV": {"r²SCAN+rVV10": {"highest_filled": -7.92, "lowest_empty": -1.73}, "HSE06-D3(BJ)": {"highest_filled": -8.86, "lowest_empty": -1.55}}}}, "precursor_on_the_clean_surfaces": {"SiO₂": {"cell": "1.45 nm², 101 atoms before the gas, 1×1 k-points and 540 eV", "whole_molecule": {"held_by": "1 hydrogen bond between its O and the face's H", "shortest_distances_Å": {"its O to the face's H": 2.04}, "bader_charge_of_the_bound_molecule_e": 0.04, "binding_energy_eV": {"rev-vdW-DF2": -0.73, "optB88-vdW": -1.06, "HSE06-D3(BJ)": -0.93, "ωB97M-V": -0.89}, "vibrations": "calculated", "desorption": {"log10_prefactor_per_second_at_250_C": 17.6, "log10_rate_constant_per_second": {"r²SCAN+rVV10": [8.8, 10.5, 11.6], "rev-vdW-DF2": [10.3, 11.7, 12.7], "optB88-vdW": [6.3, 8.5, 9.9], "HSE06-D3(BJ)": [7.9, 9.8, 11.0], "ωB97M-V": [8.4, 10.2, 11.4], "spread": [4.0, 3.2, 2.8]}}}, "fastest_reaction_by_r²SCAN+rVV10_at_250_C": {"equation": "O–H* + Ru(tmm)(CO)₃ → O–Ru(CO)₃(tmm·H)*", "doubts": ["Some of these results are doubtful; see the notes after them."], "sort": "addition of the face's O–H to its tmm ligand and its Ru", "lengths_at_its_top_Å": {"O–H, parting": 1.51, "H–C, forming": 1.3, "Ru–O, forming": 3.41}, "bader_charge_of_the_gas's_atoms_at_its_end_e": 0.73, "barrier_eV": {"r²SCAN+rVV10": 1.03, "rev-vdW-DF2": 0.96, "optB88-vdW": 0.96, "HSE06-D3(BJ)": 1.05, "ωB97M-V": 1.02, "spread": "0.09 eV (9%)"}, "top_eV": {"r²SCAN+rVV10": 0.17, "rev-vdW-DF2": 0.24, "optB88-vdW": -0.1, "HSE06-D3(BJ)": 0.12, "ωB97M-V": 0.13, "spread": "0.34 eV (200%)"}, "vibrations": "calculated", "log10_prefactor_per_second_at_250_C": 12.0, "notes_on_the_results": {"doubts": ["By r²SCAN+rVV10 at 250 °C its product mostly falls back, so its rate rests on the assumed further step, and would be higher if that is quicker.", "Its reaction energy is that of a lower form of the product, to which no way was calculated."]}}, "other_reactions": [{"equation": "Ru(tmm)(CO)₃ → Ru(tmm)(CO)₂* + CO", "doubts": ["Some of these results are doubtful; see the notes after them."], "r²SCAN+rVV10": {"top_eV": 1.03, "reaction_energy_with_the_by_product_in_the_gas_eV": 0.93}, "notes_on_the_results": {"doubts": ["Its saddle is very loose, or another motion's."]}}]}}, "co_reactant_on_the_clean_surface": {"oxidised TiN": {"cell": "0.93 nm², 112 atoms before the gas, 3×3 k-points and 540 eV", "whole_molecule": {"held_by": "no bond or hydrogen bond, going by distances", "shortest_distances_Å": {"its H to the face's H": 2.23}, "bader_charge_of_the_bound_molecule_e": 0.0, "binding_energy_eV": {"r²SCAN+rVV10": -0.08, "rev-vdW-DF2": -0.08, "optB88-vdW": -0.1, "spread": "0.02 eV"}, "vibrations": "calculated", "desorption": {"log10_prefactor_per_second_at_250_C": 12.7, "log10_rate_constant_per_second": {"r²SCAN+rVV10": [12.8, 12.8, 12.8], "rev-vdW-DF2": [12.8, 12.8, 12.8], "optB88-vdW": [12.6, 12.6, 12.6], "spread": [0.2, 0.2, 0.2]}}}, "fastest_reaction_by_r²SCAN+rVV10_at_250_C": {"equation": "OH* + H₂ → H* + H₂O", "sort": "condensation of its H–H with the face's O–H group", "lengths_at_its_top_Å": {"H–H, parting": 1.14, "H–O, forming": 1.04, "Ti–H, forming": 1.76}, "barrier_eV": {"r²SCAN+rVV10": 2.64, "rev-vdW-DF2": 2.62, "optB88-vdW": 2.71, "spread": "0.09 eV (3%)"}, "top_eV": {"r²SCAN+rVV10": 2.56, "rev-vdW-DF2": 2.54, "optB88-vdW": 2.6, "spread": "0.06 eV (2%)"}, "reaction_energy_with_the_by_product_in_the_gas_eV": {"r²SCAN+rVV10": 1.66, "rev-vdW-DF2": 1.53, "optB88-vdW": 1.62, "spread": "0.13 eV (8%)"}, "desorption_barrier_of_the_by_product_eV": {"r²SCAN+rVV10": 0.65, "rev-vdW-DF2": 0.59, "optB88-vdW": 0.62, "spread": "0.06 eV (9%)"}, "vibrations": "calculated", "log10_prefactor_per_second_at_250_C": 10.5}, "log10_rate_of_the_fastest_reaction_per_site_per_second": {"r²SCAN+rVV10": [-27.7, -21.6, -17.6], "rev-vdW-DF2": [-27.4, -21.4, -17.4], "optB88-vdW": [-28.1, -22.0, -17.9], "spread": [0.7, 0.6, 0.5]}, "other_reactions": [{"equation": "H₂ → H* + H*", "r²SCAN+rVV10": {"top_eV": 2.7, "reaction_energy_eV": 1.2}}]}}, "co_reactant_on_what_the_precursor_leaves_at_250_C": {"oxidised TiN": {"the_fragment": "It's the product of O–H* + Ru(tmm)(CO)₃ → O–Ru(CO)₃(tmm·H)*. The fragment is taken as given, and may form too slowly, or last too briefly, to matter. ·H₂ marks a ligand that has taken up two hydrogens. An atom that is called the face's may be the fragment's.", "cell": "0.93 nm², 129 atoms before the gas, 3×3 k-points and 540 eV", "whole_molecule": {"held_by": "no bond or hydrogen bond, going by distances", "shortest_distances_Å": {"its H to the face's O": 2.43}, "bader_charge_of_the_bound_molecule_e": 0.0, "binding_energy_eV": {"r²SCAN+rVV10": -0.1, "rev-vdW-DF2": -0.11, "optB88-vdW": -0.14, "spread": "0.04 eV (40%)"}, "vibrations": "calculated", "desorption": {"log10_rate_constant_per_second": {"r²SCAN+rVV10": ["at once", "at once", "at once"], "rev-vdW-DF2": ["at once", "at once", "at once"], "optB88-vdW": [12.7, 12.9, 12.9]}}}, "fastest_reaction_by_r²SCAN+rVV10_at_250_C": {"equation": "Ru(CO)₃(tmm·H)* + H₂ → RuH(CO)₃* + tmm·H₂ (one of its paths)", "doubts": ["Some of these results are doubtful; see the notes after them."], "sort": "transfer of its hydrogen to the fragment's tmm·H", "lengths_at_its_top_Å": {"H–H, parting": 2.41, "H–C, forming": 1.56, "Ru–H, forming": 1.62}, "barrier_eV": {"r²SCAN+rVV10": 0.8, "rev-vdW-DF2": 0.94, "optB88-vdW": 1.04, "spread": "0.24 eV (30%)"}, "desorption_barrier_of_the_by_product_eV": {"r²SCAN+rVV10": 1.63, "rev-vdW-DF2": 1.48, "optB88-vdW": 1.58, "spread": "0.15 eV (9%)"}, "vibrations": "calculated", "log10_prefactor_per_second_at_250_C": 12.0, "notes_on_the_results": {"doubts": ["At its path's end the fragment's metal has lost its last bond to the face, which the equation doesn't show.", "One of its bonds parts where no saddle was located, so its saddle is that of another stage."]}}, "other_reactions": [{"equation": "Ru(CO)₃(tmm·H)* + H₂ → RuH(CO)₃(tmm·H)* + H*, with that H on an atom that held the fragment, and then RuC₇H₈O₃ leaves to the gas", "doubts": ["Some of these results are doubtful; see the notes after them."], "notes_on_the_results": {"doubts": ["Its saddle is DFT's version of a proposed path's top, and wasn't joined to the reactants and the product, so a higher one may lie on the way.", "Its by-product was taken away and the rest relaxed. A short scan of any bond that held it met nothing harder than the reaction itself, but no saddle was searched for, so the rate is an upper limit."]}}, {"equation": "Ru(CO)₃(tmm·H)* + H₂ → RuH(CO)₃* + tmm·H₂ (one of its paths)", "doubts": ["Some of these results are doubtful; see the notes after them."], "notes_on_the_results": {"doubts": ["Its saddle is that of one stage of the reaction, and wasn't joined to the reactants and the product, so a higher one may lie on the way."]}}]}}, "run_times": {"about": "Measured hours of all the calculations that this pair draws on, most of which other records share. A card is a GPU.", "programs": ["dft", "dft", "PET-MAD-S 1.6.0", "dft-python", "simple-dftd3 1.7"], "r²SCAN+rVV10": {"core_hours": 2243.77, "card_hours": 0.36}, "rev-vdW-DF2": {"core_hours": 139.5}, "optB88-vdW": {"core_hours": 108.47}, "HSE06-D3(BJ)": {"core_hours": 5.19, "card_hours": 0.09}, "ωB97M-V": {"core_hours": 29.33, "card_hours": 0.23}, "searches, and other runs": {"core_hours": 373.32, "card_hours": 0.21}}}